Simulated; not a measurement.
{"formula": "As2SeS2", "space_group": "P2_1/c", "property": "dielectric response", "method": {"name": "r²SCAN perturbation theory for the field, and r²SCAN+rVV10 finite displacements for the vibrations, at 0 K", "program": "dft", "known_error": "In our tests against measurements, in r²SCAN, electronic permittivities of main-group and closed-shell compounds were typically 4% too high (65 crystals), and static ones under 20 were 4% off (85, mostly measured at room temperature)."}, "notes": ["In our tests on crystals that have gaps under 1.5 eV and no Pb or Bi, the electronic permittivity was up to 40% off.", "The indices and the reflectance, at normal incidence, hold well below the gap and above the vibrations, and the polarisability is by Clausius and Mossotti's relation. A single permittivity is a mean over directions, and the single index and the reflectance follow from the mean electronic permittivity. The principal indices are listed lowest first, and the birefringence is their spread.", "Tensors have x along a and y in the plane of a and b, and a Born tensor is that of the atom at its site's listed position, with a row for each direction of the field. An element's sites are numbered in the structure's order.", "The listed frequencies are harmonic, at Γ and transverse, with each degenerate set given once. Stability away from Γ wasn't calculated.", "The remaining notes are on the crystal's structure and ground state.", "The gap in r²SCAN+rVV10 is typically 20 to 30% too narrow, by our tests."], "caution": "Some of these results are doubtful; see the notes after them.", "values": {"static_permittivity": 11.8, "electronic_permittivity": 8.29, "ionic_permittivity": 3.55, "refractive_index": 2.88, "principal_refractive_indices": [2.542, 2.921, 3.142], "birefringence": 0.6, "reflectance_below_the_gap": 0.235, "electronic_polarisability_Å3_per_formula_unit": 20.4, "static_permittivity_tensor": [[8.63, 0, -2.39], [0, 12.3, 0], [-2.39, 0, 14.6]], "electronic_permittivity_tensor": [[6.73, 0, -0.91], [0, 8.53, 0], [-0.91, 0, 9.61]], "born_charges_e": [{"site": "As1", "mean": 2.22, "tensor": [[1.06, 0.1, -0.23], [0.76, 2.54, -1.18], [0.06, 0.3, 3.06]]}, {"site": "As2", "mean": 2.32, "tensor": [[2.1, 0.17, -0.63], [0.64, 2.02, 0.07], [-0.87, -0.57, 2.85]]}, {"site": "Se", "mean": -1.45, "tensor": [[-0.71, 0.32, 0.17], [0.29, -2.15, 0.31], [0.13, 0.08, -1.5]]}, {"site": "S1", "mean": -1.53, "tensor": [[-1.61, 0.04, 0.43], [-0.18, -0.99, 0.22], [1.07, -0.43, -1.99]]}, {"site": "S2", "mean": -1.56, "tensor": [[-0.83, 0.25, 0.26], [-0.01, -1.43, -0.81], [-0.39, -1.2, -2.42]]}], "infrared_active_frequencies_cm-1": [49, 69, 74, 90, 91, 100, 105, 106, 127, 135, 142, 153, 159, 160, 187, 215, 226, 241, 259, 291, 325, 333, 338, 352, 352, 367, 371], "permittivity_that_each_adds": [0.06, 0.0, 0.11, 0.43, 0.19, 0.48, 0.12, 0.03, 0.0, 0.03, 0.04, 0.04, 0.04, 0.06, 0.07, 0.43, 0.16, 0.02, 0.04, 0.85, 0.03, 0.06, 0.04, 0.08, 0.08, 0.07, 0.0], "other_optical_frequencies_cm-1": [44, 51, 62, 70, 74, 77, 85, 91, 92, 101, 111, 123, 131, 138, 148, 163, 168, 188, 212, 219, 243, 256, 291, 325, 332, 334, 353, 360, 371, 372], "highest_polar_longitudinal_frequency_cm-1": 374}, "measured": ["Measured on As40S40Se20 (amorphous): refractive index 2.55 (at 1550 nm)."], "structure": {"cell": {"a": 4.483, "b": 9.458, "c": 11.921, "beta": 107.48}, "sites": [["As", "4e", 0.053, 0.1288, 0.2785], ["As", "4e", 0.2881, 0.673, 0.9833], ["Se", "4e", 0.1802, 0.0825, 0.6633], ["S", "4e", 0.0602, 0.7044, 0.5987], ["S", "4e", 0.3688, 0.6313, 0.3831]], "relaxed_in": "r²SCAN+rVV10", "starting_structure": "a calculated one from the Alexandria database"}, "ground_state": {"method": "r²SCAN+rVV10", "program": "dft", "energy_above_hull_meV_per_atom": 20, "magnetic_order": "none"}, "notes_on_the_results": {"notes": ["Light that passes straight through the layers has indices of 2.921 and 3.142, which differ by 0.221. The least direct gap is only 1.38 eV in r²SCAN+rVV10, whose gaps are usually too narrow, so the electronic permittivity and the figures that grow with it may be too large. In our tests r²SCAN's ε∞ was 7% above measurement in GaAs, but 29% in Cu₂O, whose band edge has d states.", "For a field straight across the layers the static permittivity is 7.80. Of the 3.55 that the ions add to the mean permittivity, 0.85 comes from the vibration at 291 cm⁻¹ (kinetic energy 71% S and 29% As), 0.48 from that at 100 cm⁻¹ (56% Se and 35% As) and 0.43 from that at 215 cm⁻¹ (54% Se and 43% As). The lowest vibration that adds 0.1 or more is at 74 cm⁻¹ (50% As, 27% Se and 23% S), and adds 0.11. The polar vibrations' mean frequency, weighted by what each adds and taken over inverse squares, is 134 cm⁻¹. That leaves out those under 74 cm⁻¹, which together add only 0.06.", "The lowest optical vibration's kinetic energy is 54% As, 25% Se and 22% S, and the highest one's 73% S and 26% As.", "The structure's symmetry forbids piezoelectricity.", "The remaining notes are on the crystal's structure and ground state.", "The crystal lies 20 meV per atom above another structure of this formula, one from our own calculations in space group P2_1/c too but with its atoms arranged differently."]}, "run_times": {"this_property": ["r²SCAN+rVV10 finite-difference Γ-point phonons with their ground state (20 atoms, 48 k-points): 5.9 min on 16 vCPUs (AMD EPYC).", "r²SCAN DFPT permittivity and Born charges with their ground state (20 atoms, 48 k-points, further k-points of its own for the field's response): 6 s on one H100 GPU.", "Together these used 95 vCPU-minutes and 6 s of an H100."]}}